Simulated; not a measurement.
{"property": "core-level binding energies and their shifts (XPS)", "surface": "bare Pd(111)", "species": "What this step leaves on the surface.", "step": "Dissociative adsorption, on bare Pd(111): H₂O dissociates at a bond to H", "equation": "H₂O → OH* + H*", "notation": "A star marks what is bound to the surface.", "molecules": ["H₂O, water"], "structure_from": "r²SCAN+rVV10 in our DFT code relaxed it, after a search with a learned potential. In that functional the step's energy is -0.29 eV, where a negative one is downhill. That doesn't show that the step occurs, and the product may have lower forms.", "series": ["Core levels after a step on several surfaces: H₂O dissociates at a bond to H, changing the surface", "Core levels after a step on bare Pd(111): HY dissociates at a bond to H, changing the molecule HY"], "slab": "The slab was cut from the bulk crystal, with 4 atomic layers. The lowest 2 are held at the bulk's places. Here its cell has 64 Pd, O and 2 H in all, on 1.05 nm², which makes 0.95 of the added species per nm².", "definition": "A binding energy is the energy that takes one electron out of that atom's core shell, with the other electrons relaxed and the nuclei held, as in the main line of an X-ray photoelectron spectrum (XPS). It counts from the Fermi level. For a shift from a gas, the clean face's work function is added. A shift is this line less the other, so that a positive one is a higher binding energy. Its initial-state part is the change in the depth of the shell's Kohn–Sham level without a hole, and its final-state part is the rest, which is negative where the hole is better screened. Satellites, multiplets and vibrations are left out.", "method": "Plane-wave PAW DFT in VASP 6.6.1, in r²SCAN, RPBE and PBEsol, all on that one structure, with a cutoff of 450 eV, real-space projectors, Gaussian smearing of 0.15 eV, a shifted 3×3 mesh, and the Coulomb kernel cut off across the vacuum. The PAW files are Pd, O and H. Each energy is the difference of two self-consistent total energies, with and without the hole (ΔSCF). The hole is spherical and has no spin, and the rest of the core is frozen. The runs have no spin. The electron goes to the Fermi level. Our own classical correction, for a charge and its mirror image with the calculated dipole, takes out the repulsion of the hole's periodic images. Charges are Bader's, from critic2, and count the hole's own. They're only a rough guide to a shift, since a hole makes its atom's basin swell, and the border between two atoms of one element moves easily. So a species' gain of Bader electrons overstates what the hole draws from the slab, most of all where its atom is bonded to the surface. A bond here is a distance within about 0.4 Å of the sum of two covalent radii.", "scale": "The calculation gives only differences, so each functional is made to match one measured line of each element, which no shift depends on: O 1s at 539.9 eV in H2O gas (as given by Ozaki et al., 2016); Pd 3d5/2 at 335.08 eV from the Fermi level in palladium (as given by NIST Technical Note 1289).", "known_errors": "Our lab check was on faces of metals, clean and with atoms or small molecules. r²SCAN missed 19 measured shifts of the substrate's own top atoms by 0.07 eV on average, or 20% of their mean size (RPBE by 0.06 eV and PBEsol by 0.06 eV), and by 0.1 at most, and had the right sign in 15 of the 15 of 0.2 eV or more. It missed 34 binding energies by 0.20 eV on average, or 0.05% (RPBE by 0.26 eV and PBEsol by 0.27 eV), and by 0.7 at most. In a change of those from one species or surface to another it missed by 0.29 eV, or 23% of the changes' mean size. That met our own marks. On the molecules by which we chose the PAW files, r²SCAN's shifts differed on average from those of all-electron PySCF, whose whole core relaxes, by 0.03 eV for O (2%; 8 molecules; 0.05 eV in the final-state part alone) and 0.12 eV for Pd (in a shift of only 0.0; 2 molecules; 0.01 eV in the final-state part alone). In tests on Al, Cu or Ru, a line moved by 0.02 eV on average and 0.07 at most with the holes twice as far apart, at the same coverage (6 holes, in PBEsol); by 0.01 eV on average and 0.02 at most with a finer k-mesh (6 holes, in PBEsol); by 0.04 eV on average and 0.14 at most with a cutoff of 600 eV and exact projectors (6 holes, in r²SCAN). At the top of a tall species the holes' distance moved one by 0.11 eV. No thicker slab of a metal was tested. No shift of a surface species from a free molecule was checked against measurements, and such a one also has the error of the face's vacuum level. The lines are for this coverage, and include the field of the species in the other cells. In three PBEsol tests outside metals, a quarter of the coverage moved a line by 0.14 to 0.37 eV, or 14 to 27% of the species' change to the vacuum level. A line also depends on its structure: bonds 0.02 Å shorter moved one molecule's Hf 4f by 0.22 eV.", "substrate": {"about": "Its own lines are of a hole in a supercell of 64 atoms of the bulk crystal, at the slab's calculated lattice. The scales' crystals have lattices of their own, so even a pure metal's line can differ a little from the one that sets its scale.", "binding_energy_eV": {"Pd 3d5/2": {"r²SCAN": 335.09, "RPBE": 335.09, "PBEsol": 335.09}}, "clean_face's_work_function_eV": {"r²SCAN": 5.28, "RPBE": 5.08, "PBEsol": 5.4}, "work_function_with_the_species_in_r²SCAN_eV": 4.93}, "lines": [{"line": "O 1s", "atom": "O1", "which_is": "O in OH, bonded to H, and to 3 Pd of the surface", "atoms_like_it_with_itself": 1, "bond_lengths_ang": {"H": [0.96], "surface Pd": [2.15, 2.16, 2.16]}, "height_over_the_clean_face's_outermost_heavy_atom_ang": 1.4, "binding_energy_eV": {"r²SCAN": 530.51, "RPBE": 530.55, "PBEsol": 530.69}, "shifts": [{"from": "free H2O's O bonded to 2 H", "eV": {"r²SCAN": -4.11, "RPBE": -4.27, "PBEsol": -3.81}, "initial-state_part_in_r²SCAN_eV": 1.43, "final-state_part_in_r²SCAN_eV": -5.54}], "in_r²SCAN": {"bader_charge_without_and_with_the_hole_e": [-1.13, -0.81], "species'_gain_of_bader_electrons_with_the_hole": 0.53, "correction_for_the_hole's_images_already_included_eV": -0.01}}, {"line": "Pd 3d5/2", "atom": "Pd2", "which_is": "surface Pd bonded to 9 Pd, and to O of the species", "atoms_like_it_with_itself": 3, "bond_lengths_ang": {"Pd": "2.69 to 2.90", "species O": [2.16]}, "height_over_the_clean_face's_outermost_heavy_atom_ang": 0.0, "binding_energy_eV": {"r²SCAN": 334.97, "RPBE": 334.94, "PBEsol": 334.95}, "shifts": [{"from": "the substrate's own line", "eV": {"r²SCAN": -0.12, "RPBE": -0.14, "PBEsol": -0.14}, "initial-state_part_in_r²SCAN_eV": -0.1, "final-state_part_in_r²SCAN_eV": -0.02}], "in_r²SCAN": {"bader_charge_without_and_with_the_hole_e": [0.14, 0.29], "correction_for_the_hole's_images_already_included_eV": 0.0}}, {"line": "Pd 3d5/2", "atom": "Pd3", "which_is": "surface Pd bonded to H and 9 Pd", "atoms_like_it_with_itself": 3, "bond_lengths_ang": {"H": [1.8], "Pd": "2.71 to 2.82"}, "height_over_the_clean_face's_outermost_heavy_atom_ang": 0.0, "binding_energy_eV": {"r²SCAN": 335.07, "RPBE": 335.04, "PBEsol": 335.01}, "shifts": [{"from": "the substrate's own line", "eV": {"r²SCAN": -0.02, "RPBE": -0.05, "PBEsol": -0.07}, "initial-state_part_in_r²SCAN_eV": -0.27, "final-state_part_in_r²SCAN_eV": 0.25}], "in_r²SCAN": {"bader_charge_without_and_with_the_hole_e": [0.01, 0.19], "correction_for_the_hole's_images_already_included_eV": 0.0}}], "agreement_of_the_functionals": {"shifts_whose_sign_they_agree_on": 2, "shifts_whose_sign_they_disagree_on": 0, "other_shifts_within_0.1_eV_of_zero_in_one_or_more": 1, "their_mean_span": "0.18 eV, or 13% of the shifts' mean size"}, "clean_face's_top_atoms'_binding_energies_in_r²SCAN_eV": ["Pd bonded to 9 Pd, 0.0 Å deep: 334.83", "Pd bonded to 12 Pd, 2.2 Å deep: 335.02"], "structure": {"about": "In Å, with z along the outward normal. The atoms with lines are numbered, and the rest of the species and the slab's nearest atoms follow.", "cell_ang": [[11.004, 0.0, 0.0], [-5.502, 9.529, 0.0], [0.0, 0.0, 20.0]], "atoms": ["O1 0.00 0.00 0.00", "Pd2 -1.44 0.84 -1.36", "Pd3 -6.85 0.77 -1.35", "H 0.02 0.01 0.96", "H -6.86 2.38 -0.56", "Pd 1.44 0.83 -1.37", "Pd 0.01 -1.67 -1.36", "Pd -2.73 1.58 -3.60", "Pd -4.13 0.79 -1.39", "Pd -2.76 3.20 -1.39", "Pd -5.49 -1.59 -1.39", "Pd -8.22 -1.60 -1.40", "Pd -6.87 -0.78 -3.64", "Pd 0.00 3.21 -1.40", "Pd -8.27 1.58 -3.60", "Pd -5.50 1.59 -3.64", "Pd -2.77 -1.60 -1.40", "Pd -5.47 3.20 -1.35", "Pd 0.00 1.59 -3.64", "Pd -1.37 -0.79 -3.64", "Pd -8.25 3.21 -1.35"]}, "run_times": ["the ground state of a slab in VASP, in PBEsol and then RPBE and then r²SCAN (67 atoms): 1,637 s on 16 vCPUs (Intel Xeon).", "a core hole of a slab in VASP, in PBEsol and then RPBE and then r²SCAN, 3 runs (67 atoms): 1,356 to 1,896 s each on 16 vCPUs (AMD EPYC, Intel Xeon)."]}